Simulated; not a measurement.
{"formula": "Cs2Pa3PuO12", "space_group": "R-3m", "property": "relaxed structure and formation energy", "method": {"name": "r²SCAN", "program": "dft", "known_error": "On compounds of Pa to Cm in our tests, with or without rVV10, it missed over 50 measured formation enthalpies by 0.07 to 0.08 eV per atom and 147 volumes by 2.2% on average."}, "notes": ["A learned potential took the relaxation's first steps, and DFT finished it. No distortion of lower symmetry was looked for, except any that an order of spins or orbitals brings, so the crystal may be unstable against one.", "The values with spin–orbit coupling rest on a further run, with no atom moved and the spins started along c. All the others leave it out. With Pa to Cm we haven't tested the coupling's effect on the formation energy against measurement, and it can differ much between functionals and between programs.", "The hull is built from a list of measured and predicted phases of these elements, in the same method. Most of those were relaxed by a learned potential and then loosely by DFT, which in a few left the potential's cell as it was.", "In our tests the cohesive energies of Th to Cm missed by up to 1 eV per atom.", "The density takes Pu's mass number as 244.", "A label such as O1 counts that element's sites, in the structure's order.", "The formation energy is relative to bcc Cs, tetragonal Pa, distorted δ-Pu (not its usual form, antiferromagnetic in r²SCAN, unlike the real metal) and O₂ molecules.", "Our list of phases has no other structure of this formula, so none was compared.", "Few compounds of Pa have been made, so a missing competing phase is likelier than usual.", "A partly filled 5f shell has several states in r²SCAN, and a calculation can end in one that is up to 0.1 eV per atom above the lowest, with another gap and another ranking of the magnetic orders.", "The moments on plutonium are the spins alone, without the orbital moment, which opposes the spin and is usually as large or larger. The real moments on plutonium, and their order, may be quite different, or they may vanish.", "Protactinium and plutonium have no stable isotopes, so this crystal is radioactive.", "Its gap is called direct or indirect in the zone of the magnetic cell, which is twice as large as the crystal's primitive cell and folds its bands. r²SCAN puts the filled 5f levels of plutonium too high and the empty ones too low, so the real gap may be much wider than r²SCAN's, as it was by 1.5 to 2 eV in our tests of three dioxides.", "With spin–orbit coupling a gap in r²SCAN is usually too narrow, so it needn't be nearer the real one than the gap without.", "r²SCAN can choose the wrong magnetic order, or give one to a crystal that really has none."], "caution": "Some of these results are doubtful; see the notes after them.", "values": {"formation_energy_eV_per_atom": -3.193, "energy_above_hull_meV_per_atom": 27, "cohesive_energy_eV_per_atom": 6.41, "band_gap_eV": 1.8, "gap_is_direct": false, "least_direct_gap_eV": 1.84, "density_g_per_cm3": 6.43, "volume_Å3_per_atom": 20.02, "magnetic_order": "antiferromagnetic", "kind_of_order_is_decided_in_this_method": true, "net_moment_μB_per_formula_unit": 0.0, "formation_energy_with_spin_orbit_eV_per_atom": -3.247, "band_gap_with_spin_orbit_eV": 1.32, "dimensions_of_bonding": 3, "is_polar": false, "nearest_neighbours_Å": {"Pu–O": 2.0, "Pa–O": 2.14, "Cs–O": 3.41}, "neighbours": {"Cs": "6 O (3 at 3.41 and 3 at 3.60 Å) [12 more O at 4.03 to 4.09 Å]", "Pa": "6 O (4 at 2.14 and 2 at 2.24 Å) [PaO₆ octahedron]", "Pu": "6 O at 2.00 Å [PuO₆ octahedron]", "O1": "1 Pu at 2.00 Å, 1 Pa at 2.24 Å and 1 Cs at 3.60 Å", "O2": "2 Pa at 2.14 Å (137° apart) and 1 Cs at 3.41 Å"}, "shortest_distances_of_other_pairs_Å": {"Pa–Pa": 3.99}, "lowest_mixture_of_other_formulas": [{"formula": "Pa2O5", "space_group": "R-3m", "share_of_atoms": 0.389, "formation_energy_eV_per_atom": -3.848, "structure_is_from": "our own calculations"}, {"formula": "CsPuO4", "space_group": "P2_1/c", "share_of_atoms": 0.333, "formation_energy_eV_per_atom": -2.418, "structure_is_by_analogy": true}, {"formula": "CsPaO3", "space_group": "Fd-3m", "share_of_atoms": 0.278, "formation_energy_eV_per_atom": -3.303, "structure_is_from": "our own calculations"}], "energy_above_that_mixture_meV_per_atom": 27}, "structure": {"cell": {"a": 7.973, "c": 19.64}, "sites": [["Cs", "6c", 0, 0, 0.3796], ["Pa", "9d", 0.5, 0, 0.5], ["Pu", "3a", 0, 0, 0], ["O", "18h", 0.119, 0.881, 0.9423], ["O", "18h", 0.1274, 0.8726, 0.1913]], "relaxed_in": "r²SCAN", "before_relaxation": {"source": "a calculated one from the Alexandria database", "space_group": "R-3m", "cell": {"a": 8.028, "c": 19.788}, "sites": [["Cs", "6c", 0, 0, 0.3801], ["Pa", "9d", 0.5, 0, 0.5], ["Pu", "3a", 0, 0, 0], ["O", "18h", 0.1192, 0.8808, 0.942], ["O", "18h", 0.1272, 0.8728, 0.1908]]}}, "notes_on_the_results": {"notes": ["Through its 6 O, Pa shares corners with 4 Pa (Pa–O–Pa 137°) and 2 Pu. Through its 6 O, Pu shares corners with 6 Pa. That count leaves out Cs.", "The spins lie 8.0 Å or more apart and hardly couple, so they would be paramagnetic at all but the lowest temperatures.", "Its band edges weren't searched for again with spin–orbit coupling, so its gap with that may be too wide."]}, "run_times": {"relaxation_and_ground_state": ["The learned potential PET-OMat, first guess at the structure, which DFT may not use (18 atoms): 9 s on 4 vCPUs (AMD EPYC).", "r²SCAN single point, 6 runs: from 16 s (18 atoms, 16 k-points, light settings) to 1.8 min (36 atoms, 8 k-points, spin-polarised, light settings) on 4 vCPUs (Intel Xeon), summing to 6.2 min.", "r²SCAN single point, 8 runs (spin-polarised): from 15 s (36 atoms, 16 k-points, light settings) to 71 s (36 atoms, 8 k-points, light settings) on 16 vCPUs, summing to 5.7 min.", "r²SCAN relaxation (18 atoms, 3×3×3 k-mesh, spin-polarised, 6 steps): 77 s on 16 vCPUs (Intel Xeon).", "r²SCAN single point with band energies, 3 runs (36 atoms, spin-polarised): from 24 s (16 k-points, bands at 6 k-points) to 71 s (64 k-points, bands at 26 k-points) on 16 vCPUs, summing to 2.1 min.", "r²SCAN+SOC single point with band energies (36 atoms, 16 k-points, bands at 6 k-points): 4.1 min on 16 vCPUs (AMD EPYC).", "Together these used 3.9 vCPU-hours."]}}